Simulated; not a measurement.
{"formula": "Ta9NbO25", "space_group": "I-4", "property": "band gap under pressure", "method": {"name": "r²SCAN, from cells of slightly less and more volume with the shape and atoms relaxed, at 0 K", "program": "dft", "known_error": "In our tests of r²SCAN on nine mostly stiff crystals without moments, the gap's dE/d ln V was on average 1.0 eV from the measured one and its dE/dP 7 meV per GPa, though a soft crystal's error per GPa can be many times that."}, "notes": ["The slopes leave out spin–orbit coupling, which can change them.", "The remaining notes are on the crystal's structure and ground state.", "In a wide-gap oxide of Ti, V, Nb, Ta, Mo or W, the gap in r²SCAN is typically 0 to 15% below the measured edge of absorption, by our tests."], "caution": "Some of these results are doubtful; see the notes after them.", "structure": {"cell": {"a": 15.835, "c": 3.821}, "sites": [["Ta", "2a", 0, 0, 0], ["Ta", "8g", 0.1008, 0.22, 0.0051], ["Ta", "8g", 0.1207, 0.6795, 0.9912], ["Nb", "2c", 0, 0.5, 0.25], ["O", "2b", 0, 0, 0.5], ["O", "8g", 0.0129, 0.7217, 0.9999], ["O", "8g", 0.0507, 0.1157, 0.0031], ["O", "8g", 0.0598, 0.4221, 0.5085], ["O", "8g", 0.1124, 0.2517, 0.5048], ["O", "8g", 0.1497, 0.6606, 0.4936], ["O", "8g", 0.177, 0.7859, 0.9957]], "relaxed_in": "r²SCAN", "starting_structure": "a guess, made by putting other elements into another crystal's structure, and relaxing or resizing it with learned potentials"}, "values": {"gap_slope_with_pressure_meV_per_GPa": null, "gap_slope_with_log_volume_eV": null, "least_direct_gap_slope_with_log_volume_eV": -2.71, "hydrostatic_bulk_modulus_GPa": 182}, "ground_state": {"method": "r²SCAN", "program": "dft", "energy_above_hull_meV_per_atom": 0, "band_gap_eV": 3.37, "band_gap_with_spin_orbit_eV": 3.34, "magnetic_order": "none"}, "notes_on_the_results": {"notes": ["With 2% less and more volume (steps of 0.02 in ln V), and the shape and atoms relaxed, the pressure changes by +3.74 and −3.52 GPa, which is a bulk modulus of 182 GPa. Each 1% of volume changes a by 0.39% and c by 0.23%.", "The r²SCAN gap changes by +42 meV when squeezed and by −66 meV when stretched. Those make no single slope, as the bottom of the conduction bands moves to another k-point when squeezed. The squeezed side alone gives a dE/d ln V of −2.12 eV and the stretched side −3.31, and neither counts as a result.", "The least direct gap changes by +53 meV when squeezed and by −56 meV when stretched, so its dE/d ln V is −2.71 eV and its dE/dP is 14.9 meV per GPa."]}, "run_times": {"this_property": ["r²SCAN relaxation in a fixed cell, 5 runs (35 atoms, 80 k-points): from 21 s (2 steps) to 67 s (6 steps) on 16 vCPUs (AMD EPYC), summing to 4.0 min.", "r²SCAN single point with band energies, 3 runs (35 atoms, 24 k-points): from 14 s (bands at 17 k-points) to 17 s (bands at 16 k-points) on 16 vCPUs (AMD EPYC), summing to 45 s.", "Together these used 77 vCPU-minutes."]}}